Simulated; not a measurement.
{"formula": "BaTe", "space_group": "Fm-3m", "property": "the band gap in LAK, TASK, mTASK or HLE17, semilocal stand-ins for a hybrid", "method": {"name": "a meta-GGA made for gaps, starting from the crystal as relaxed in r²SCAN+rVV10", "program": "VASP 6.6.1", "settings": {"functional": "HLE17"}, "run_in": "HLE17", "in_general": "Each meta-GGA is self-consistent on the ground state's structure and magnetic order, without spin–orbit coupling. In our tests against measured gaps, mean errors for s–p semiconductors and wide-gap insulators were: TASK +0.1 and −0.5 eV, mTASK +0.4 and +0.5, LAK −0.2 and −2.4, HLE17 −0.3 and −1.7, and r²SCAN −0.6 and −2.5. All were low for oxides with empty d shells, and TASK averaged −0.7 in oxides and fluorides. VASP gives the levels, and our own scripts find the band edges. Any check in GPAW calls Libxc through a wrapper of our own for LAK and HLE17, and makes some of its PAW files afresh.", "caveats": ["HLE17's authors scaled its exchange and correlation empirically, partly to match semiconductors' measured band gaps, and this crystal may have been among those used."]}, "values": {"band_gap_in_HLE17_in_eV": 2.49, "excess_of_the_least_direct_gap_over_the_band_gap_in_HLE17_in_eV": 0.32}, "structure": {"cell": {"a": 7.016}, "sites": [["Ba", "4a", 0, 0, 0], ["Te", "4b", 0.5, 0.5, 0.5]], "relaxed_in": "r²SCAN+rVV10", "starting_structure": "a measured one from the Crystallography Open Database"}, "notes_on_the_results": {"notes": ["Band gap in HLE17, by VASP, on the structure that r²SCAN+rVV10 gave: 2.49 eV, indirect, from Γ to X. The least direct gap is 2.81 eV, at X.", "Band gap in r²SCAN+rVV10 itself, by our DFT code in the ground state: 1.91 eV, indirect, from Γ to X."]}, "run_times": {"this_calculation": ["VASP, HLE17 ground state and band-edge search (2 atoms, 5×5×5 k-mesh): 44 s on 16 vCPUs (Intel Xeon)."]}}